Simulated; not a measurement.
{"fragment": "Si2Cl6", "formula": "Si2Cl6", "covered_by": "CO*, 6 in the cell, or 5.2 a nm²", "face": "NiSi₂(111)", "about": "Part of a network of reactions for the thermal atomic layer deposition of NiSi2 on itself. The slab was cut from the crystal at rev-vdW-DF2's lattice (a = 5.437 Å), and is 10.9 Å thick, with its lowest 50% of atoms held and Si outermost. In rev-vdW-DF2 it had the lowest surface energy of 18 endings of 9 low-index faces that aren't polar, each in its smallest cell, at chemical potentials midway between those of the film's equilibria with its two neighbouring solids. In rev-vdW-DF2's tests of this slab with Cl, CO and an adatom, a finer k-mesh than the energies' moved an energy of adsorption by up to 0.02 eV (2.5%), a wider cell (where the site was the same) by 0.009 eV (1.1%), and more held layers by 0.01 eV (1.2%), where the percentages are of those energies' mean size.", "method": "Plane-wave PAW DFT in our DFT code. rev-vdW-DF2 made the structures and vibrations, from starts that learned potentials proposed, and r²SCAN+rVV10, optB88-vdW and RPBE are single points on those structures. optB88-vdW is close kin to rev-vdW-DF2, so their agreement shows little. RPBE has no dispersion, so it binds large fragments too weakly, to the slab and to each other. A star marks what is adsorbed. Energies are electronic, with no zero-point energy unless they say so. PET-MAD ran with D3 dispersion. The slab is Ni36Si72, with its lowest 54 atoms held, in a cell of 1.15 nm² by 30 Å, with a dipole correction. Its k-mesh is 2×2 shifted for structures and 3×3 shifted for energies, which are extrapolated from a Gaussian smearing of 0.2 eV. Each energy had a search for lower electronic states. rev-vdW-DF2's also tested for a magnet, and the other methods have spin only where it found one. In a bond or a structure the slab's atoms are marked (s) and the layer's (l), and z is from the slab's highest atom under the layer alone. Atoms count as bonded within 1.22 times the sum of their covalent radii plus 0.1 Å, and hollows of different stacking aren't told apart. Wavenumbers are with the slab held still, so by the reduced mass the stretch of a bond to one of its atoms is too low, by up to about half where that atom is much the lighter. The layer is held still too, so the stretch of a heavy atom's bond to one of its light atoms can be several times too low. The layer's copies are spectators, and whatever the equation names is added to them. Every structure has that same count, which stay whole on the slab but are arranged anew, and its energy is taken against the layer alone, as its own search arranged it, which needn't be the lowest way. What is added can squeeze the spectators into the rest of a small cell, which can cost more than on a wide face at this coverage. Only a metal atom that is added, bare or in a complex, may bond to spectators, and not if one of its ligands is their like. Any other bond to one counts as another species, and so as another step. Whether such a layer would form, or last at a process's temperature, isn't tested here.", "the_layer_alone_in_rev-vdW-DF2": {"copies_by_their_bonds": {"C to 1 Si": 4, "C to 1 Ni and 1 Si": 2}}, "known_errors": ["Against 9 binding energies of H, O and small molecules on Ru, Rh and Ir, derived from measurements, the mean absolute error was 0.33 eV (29% of the mean size) in rev-vdW-DF2, 0.49 (43%) in r²SCAN+rVV10, 0.33 (29%) in optB88-vdW and 0.29 (25%) in RPBE. In rev-vdW-DF2, all of them were too strong. RPBE's error is mostly that of NH₃ and two alkanes, which it binds too weakly or not at all. In rev-vdW-DF2, 7 differences between them of over 0.2 eV (0.61 on average) were 25% off, and 100% had the right sign. So rev-vdW-DF2 missed our pass mark (0.2 eV and 25%, with differences under 50% off and 85% right in sign). Trends between faces are barely tested. No measured case had a halogen, a precursor or a large ligand, or was on Mo or a compound.", "That check is of clean faces. Among spectators only two values were checked, water's binding among O on Ru and CO's barrier to burning among O on Rh (with 0.44 of a layer, against the measured 0.5), and the mean absolute error was 0.18 eV (20% of the mean size) in rev-vdW-DF2, 0.33 (37%) in r²SCAN+rVV10, 0.18 (21%) in optB88-vdW and 0.27 (30%) in RPBE. These are too few for a pass.", "A lower arrangement may exist. A fragment that is no step's reactant has seldom had such a start.", "Of 161 random states and tops on covered faces, a search twice as long from another seed found one lower by over 0.1 eV for 29 (18%), by 1.12 eV at most, and only a higher one for 25. It found one for 1 of the 2 that had none.", "In 14 random cases with no spin in the narrower cells, VASP's r²SCAN+rVV10 gave the saddles' heights over their two ends within 0.008 eV of this program's on average (1.0% of their mean size), and 0.04 eV at worst."], "search": "The learned potential PET-MAD relaxed 56 starts, and then 32 changes to the lowest. The starts brought the free molecule down onto the layer or into a hole in it, or took its poses from the clean face, so a lower form may lie behind a barrier. Some were set aside, as two spectators came within bonding distance (3 starts). Another learned potential relaxed the lowest again. DFT relaxed 3 of the proposed structures.", "reaction": "Si2Cl6(g) → Si2Cl6*", "its_energy_eV": {"covered": {"rev-vdW-DF2": -0.61, "r²SCAN+rVV10": -0.66, "optB88-vdW": -0.85, "RPBE": 0.47, "range": "1.32 eV, 204% of their mean size (0.24 eV without RPBE)", "signs": "differ, but only by RPBE's"}, "clean": {"rev-vdW-DF2": -0.49, "r²SCAN+rVV10": -0.51, "optB88-vdW": -0.65, "RPBE": 0.38}}, "rise_from_the_clean_face_eV": {"rev-vdW-DF2": -0.12, "r²SCAN+rVV10": -0.15, "optB88-vdW": -0.19, "RPBE": 0.09, "range": "0.28 eV, 204% of their mean size (0.07 eV without RPBE)", "signs": "differ, but only by RPBE's"}, "in_rev-vdW-DF2": {"bonded": "it lies clear of the slab", "bonded_on_the_clean_face": "no bond to the slab", "bonds_to_the_slab_Å": "none, and the nearest contact is 3.60 Å", "own_bonds_Å": {"Cl1–Si2": 2.04, "Si2–Cl3": 2.05, "Si2–Cl4": 2.06, "Si2–Si5": 2.34, "Si5–Cl6": 2.04, "Si5–Cl7": 2.05, "Si5–Cl8": 2.05}, "bader_charge_e": -0.01, "bader_charges_e": {"Cl1": -0.71, "Si2": 2.15, "Cl3": -0.71, "Cl4": -0.73, "Si5": 2.15, "Cl6": -0.71, "Cl7": -0.72, "Cl8": -0.72}, "work_function_eV": {"the_layer_alone": 5.04, "with_it": 4.86}, "wavenumbers_cm-1": "12 19 25 31 36 39 42 65 76 119 120 127 163 166 195 198 225 329 427 555 558 574 579 596", "to_the_nearest_spectators_Å": ["Cl7–O(l) 3.26", "Cl7–O(l) 3.27", "Cl8–O(l) 3.46"], "structure_Å": "Cl1 0.00 0.00 5.51; Si2 -0.87 1.71 4.82; Cl3 -0.62 3.22 6.17; Cl4 -0.01 2.27 3.03; Si5 -3.17 1.42 4.45; Cl6 -4.16 1.21 6.23; Cl7 -3.50 -0.25 3.30; Cl8 -3.82 3.11 3.49; O(l) -0.57 -1.22 2.25; O(l) -6.22 1.21 2.27; O(l) -4.25 6.47 2.75"}, "run_times": ["a search for a fragment's layers with the learned potential PET-MAD (144 atoms): 4,482 s on 16 vCPUs (AMD EPYC).", "anneals by molecular dynamics, and relaxations with a learned potential, and not DFT (120 atoms): 127 s on one shared H100.", "relaxations with a learned potential, and not DFT, 2 runs (120 to 128 atoms): 1 s each on one shared H100.", "rev-vdW-DF2 relaxation of a slab in our DFT code, 7 runs (120 to 128 atoms): 114 to 317 s each on 16 vCPUs (AMD EPYC, Intel Xeon).", "rev-vdW-DF2 single point on a slab in our DFT code, with a search for lower electronic states, 4 runs (120 to 128 atoms): 50 to 519 s each on 16 vCPUs (AMD EPYC, Intel Xeon).", "a search for a fragment's poses with the learned potential PET-MAD (116 atoms): 543 s on 16 vCPUs (Intel Xeon).", "a search for a fragment's poses among spectators with the learned potential PET-MAD (128 atoms): 456 s on 16 vCPUs (Intel Xeon).", "r²SCAN+rVV10 single point on a slab in our DFT code, with a search for lower electronic states, 2 runs (120 to 128 atoms): 182 to 215 s each on 16 vCPUs (AMD EPYC).", "optB88-vdW single point on a slab in our DFT code, with a search for lower electronic states, 2 runs (120 to 128 atoms): 75 to 77 s each on 16 vCPUs (AMD EPYC).", "RPBE single point on a slab in our DFT code, with a search for lower electronic states, 2 runs (120 to 128 atoms): 45 to 152 s each on 16 vCPUs (AMD EPYC, Intel Xeon).", "rev-vdW-DF2 force constants of an adsorbate by finite differences in our DFT code, 2 runs (128 atoms): 1,350 to 1,643 s each on 16 vCPUs (Intel Xeon)."]}